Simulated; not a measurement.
{"formula": "Y2BiF11", "space_group": "Ibam", "property": "a calculation that gave no result", "of": {"calculation": "a search for hops in a learned potential", "settings": {"ion": "Y", "by": "interstitial"}}, "method": {"name": "a search for hops in a learned potential, for the crystal as relaxed in r²SCAN", "program": "UPET 0.3.1, and the DFT code"}, "notes": ["The remaining notes are on the crystal's structure and ground state.", "The gap of a halide in r²SCAN is typically 25 to 35% too narrow, by our tests."], "structure": {"cell": {"a": 7.938, "b": 10.213, "c": 10.694}, "sites": [["Y", "8j", 0.1362, 0.3182, 0], ["Bi", "4a", 0, 0, 0.25], ["F", "4d", 0.5, 0, 0], ["F", "8j", 0.1291, 0.7209, 0], ["F", "16k", 0.0919, 0.1637, 0.1504], ["F", "16k", 0.2049, 0.064, 0.3585]], "relaxed_in": "r²SCAN", "starting_structure": "a calculated one from the Alexandria database"}, "ground_state": {"method": "r²SCAN", "program": "dft", "energy_above_hull_meV_per_atom": 73, "magnetic_order": "none"}, "notes_on_the_results": {"notes": ["No barrier is given for interstitial Y, since the search in the learned potential failed to reach the saddle of a hop that may decide the barrier, and a second search, in PET-OMat, gave no sound path either. So DFT had no sound path to calculate. The search ran in the learned potential PET-MAD, in a supercell of 84 atoms that repeats every 10.2 Å, with the crystal's lattice held. The interstitial and its saddles were then relaxed again in a cell of 168 atoms (14.0 Å), whose energies are given. The potential has no notion of charge. In PET-MAD the perfect supercell is slightly unstable: relaxed from small random shifts, its atoms end up to 0.49 Å from their sites, and its energy falls by 4.8 meV per atom, or 0.40 eV in all. The hops are those of the distorted supercell, with one of each kind standing for the rest. The interstitial can rest in several forms. Form A is at (0.36, 0.16, 0.19), with 8 F at 2.18 to 2.48 Å (3 atoms of F have moved up to 1.2 Å). Form B, which is 0.31 eV higher, is at (0.00, 0.48, 0.25), with 7 F at 2.17 to 2.42 Å (2 atoms of F have moved up to 1.0 Å). Energies are counted from the interstitial's lowest form. The interstitial's lowest hops are one from form A to form B, of 5.00 Å, with its saddle at 1.90 eV in the smaller cell; one from form A to form A, of 4.02 Å along c, at 1.93 eV in the smaller cell. A saddle that is given only for the smaller cell couldn't be followed into the larger. Of 25 candidate hops, 2 were followed to a saddle. As the potential relaxes them, without DFT, the hops that it followed to a saddle cross the crystal along c at 1.93 eV, which is at best an upper limit. That figure doesn't count as a value. As the potential relaxes it, a form of the interstitial has equivalent places 0.6 Å apart, which the search counts as one. No saddle was sought for the step between them, so if the path needs that step, the barrier may be higher. Halfway along, and roughly relaxed by the potential in the smaller cell, one hop whose saddle wasn't reached lies at 0.17 eV. The search broke down there, so that is no result. Its band had its highest image at 1.22 eV when given up, which is no result either. Every barrier, place, length and energy here, but the perfect crystal's, comes from structures that the learned potential relaxed and DFT didn't. Fixed settings of the search for hops, unless a run says otherwise: BFGS relaxes the defect's forms to 0.015 eV/Å or for 150 steps, whichever comes first. Each hop is first relaxed halfway along, in up to 5 of the roomiest ways past the atoms in between. Only hops that may bear on a barrier, and a few more, get a band, by one of those ways. Another way gets one only if its middle lies below that band's top, so a lower way can be missed. A band starts with 5 to 9 images between its ends, and has springs of 1 eV/Å² and the improved tangent. FIRE moves it to 0.3 eV/Å or for 25 steps, and then, with its top image climbing and looser limits for the others, to 0.04 eV/Å or for 80 steps. A band that passes a resting place is split there. A top image that hasn't settled is then moved on its own, by BFGS. A hop is given up if its ends relax to other places, if over 0.12 eV/Å is left on its top image, or if an atom jumps over 2.2 Å between images. In a larger cell BFGS relaxes each form and saddle to 0.01 eV/Å or for 110 steps, with a saddle kept from moving along its unstable mode, or along its band if none is found. It counts as lost there if its fastest atom's distance to one of its 4 nearest neighbours changes by over 0.3 Å. Any band still running 120 minutes into the search is stopped, and so is any relaxation at 180 minutes. Fixed settings of the denser bands in PET-MAD: up to 12 hops that still have no saddle, and may decide the easiest path or the barrier that was asked for, get such bands from two starts, and keep the lower. Those have 7 to 35 images between their ends, whatever number the run has set, and springs of 5 eV/Å². FIRE moves them whole for up to 250 steps, and only then do their top images climb, by BFGS. They are given up 220 minutes into the search, and in this potential the search's other two limits on time are 180 minutes longer than usual. Within one search, any second potential only recalculates the energies, with no atom moved, and its figures aren't given here."]}, "run_times": {"this_calculation": ["The learned potential PET-MAD, relaxations and nudged elastic bands for an interstitial's hops, then single points of the smaller cell in PET-OMat (85 atoms, at least 2 paths, minima and saddles relaxed again with 169 atoms): 4.0 h on 16 vCPUs (AMD EPYC).", "The learned potential PET-OMat, relaxations and nudged elastic bands for an interstitial's hops, unfinished (85 atoms): 32 s on 16 vCPUs (Intel Xeon).", "Together these used 64 vCPU-hours."]}}